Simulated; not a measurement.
{"formula": "NaBrO2", "space_group": "P2_1/c", "property": "spin–orbit splittings at the band edges", "method": {"name": "r²SCAN with spin–orbit coupling", "program": "dft", "known_error": "In our tests on 11 semiconductors with no atom heavier than tellurium, r²SCAN's split-off energies were typically 5% under the measured ones (in Carrier and Wei, arXiv:cond-mat/0403409), while its gaps are usually too narrow, and its spin splittings have had only one test against measurement (Sakano et al., arXiv:1205.3005)."}, "notes": ["The bands, and so the gap, were made self-consistent with spin–orbit coupling, with no atom moved.", "The crystal has an inversion, which with time reversal keeps every level twofold, so no band's spins are split.", "Coordinates of k are in the reciprocal axes of the conventional cell.", "The remaining notes are on the crystal's structure and ground state.", "The gap in r²SCAN is typically 20 to 30% too narrow, by our tests."], "caution": "The crystal's structure or ground state is in some doubt; see the notes after the results.", "values": {"r²SCAN_gap_without_the_coupling_eV": 2.46, "r²SCAN_gap_with_the_coupling_eV": 2.46, "valence_top_at": "near k = (0.12, 0, 0)", "conduction_bottom_at": "near k = (0.48, 0.03, −0.55)", "valence_spin_splitting_meV": 0, "valence_spin_splitting_coefficient_α_eV_Å": 0, "conduction_spin_splitting_meV": 0, "conduction_spin_splitting_coefficient_α_eV_Å": 0}, "structure": {"cell": {"a": 4.334, "b": 11.197, "c": 6.324, "beta": 118.03}, "sites": [["Na", "4e", 0.1144, 0.1543, 0.1085], ["Br", "4e", 0.3721, 0.08, 0.701], ["O", "4e", 0.216, 0.5441, 0.7623], ["O", "4e", 0.4566, 0.1954, 0.9062]], "relaxed_in": "r²SCAN", "starting_structure": "a calculated one from the Materials Project"}, "ground_state": {"method": "r²SCAN", "program": "dft", "energy_above_hull_meV_per_atom": 331, "magnetic_order": "none"}, "notes_on_the_results": {"notes": ["Without the coupling, neither edge is a threefold level that lies clear of the other bands, so no split-off energy is given.", "The remaining notes are on the crystal's structure and ground state.", "Learned potentials relaxed some other structures of this formula and put them higher, and DFT didn't calculate them, so one may still be lower."]}, "run_times": {"this_property": ["r²SCAN+SOC single point with band energies (16 atoms, 30 k-points, with a search for the band edges over many further k-points): 14 s on 16 vCPUs (AMD EPYC)."]}}